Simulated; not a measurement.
{"formula": "Ba2Sn3O8", "space_group": "C2/m", "property": "elastic stiffness", "method": {"name": "r²SCAN, from the stresses under strains of about 1% with the atoms relaxed, at 0 K", "program": "dft", "known_error": "In our tests of r²SCAN on semiconductors and insulators without moments, the bulk modulus was typically 6% from the measured one (167 crystals), and the shear modulus 4%, mostly too high (57)."}, "notes": ["The constants are the independent ones, in Voigt's notation, with x along a and y in the plane of a and b.", "The first three moduli are a polycrystal's, as Hill's means of Reuss's and Voigt's bounds, and they give the sound speeds and the Debye temperature. The hydrostatic bulk modulus is a single crystal's, in the limit of zero pressure. The minimum conductivity is Cahill's estimate of what vibrations alone would carry in the same solid fully disordered, at high temperature, and isn't the crystal's.", "An elastically stable crystal can still have unstable vibrations.", "The values leave out spin–orbit coupling.", "The remaining notes are on the crystal's structure and ground state.", "The gap in r²SCAN is typically 20 to 30% too narrow, by our tests."], "structure": {"cell": {"a": 12.628, "b": 6.488, "c": 5.476, "beta": 110.01}, "sites": [["Ba", "4i", 0.2821, 0, 0.8319], ["Sn", "2a", 0, 0, 0], ["Sn", "4h", 0, 0.2594, 0.5], ["O", "4i", 0.0914, 0, 0.4032], ["O", "4i", 0.3965, 0, 0.5215], ["O", "8j", 0.0929, 0.217, 0.8853]], "relaxed_in": "r²SCAN", "starting_structure": "a calculated one, made by putting other elements into a structure from the Materials Project or the Crystallography Open Database and relaxing it with the learned potential PET-OMat"}, "values": {"bulk_modulus_GPa": 106, "shear_modulus_GPa": 37.1, "young_modulus_GPa": 99.8, "poisson_ratio": 0.34, "elastically_stable": true, "elastic_constants_GPa": {"C11": 142, "C12": 58.9, "C13": 80.3, "C22": 184, "C23": 96.6, "C33": 178, "C44": 48.7, "C55": 52.1, "C66": 16.1, "C15": 1.5, "C25": -2.0, "C35": -13.7, "C46": -2.7}, "density_g_per_cm3": 5.98, "hydrostatic_bulk_modulus_GPa": 104, "bulk_modulus_bounds_GPa": [104, 108], "shear_modulus_bounds_GPa": [33.0, 41.2], "universal_anisotropy_index": 1.3, "bulk_over_shear_modulus": 2.86, "young_moduli_along_x_y_z_GPa": [103, 129, 104], "linear_compressibilities_along_x_y_z_per_TPa": [4.75, 2.9, 1.94], "longitudinal_sound_speed_km_per_s": 5.11, "transverse_sound_speed_km_per_s": 2.49, "mean_sound_speed_km_per_s": 2.8, "debye_temperature_K": 329, "minimum_lattice_thermal_conductivity_W_per_m_K": 0.88}, "ground_state": {"method": "r²SCAN", "program": "dft", "energy_above_hull_meV_per_atom": 46, "magnetic_order": "none"}, "run_times": {"this_property": ["r²SCAN relaxation in a fixed cell for the elastic constants, 9 runs (13 atoms, 100 k-points): from 17 s to 44 s (both of those: 6 steps) on 16 vCPUs, summing to 4.2 min."]}}